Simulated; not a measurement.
{"material": "amorphous B₀.₆Nb₀.₄O₁.₉ on InGaSb₂", "family": "amorphous insulators on silicon, germanium and other cubic channels", "design": {"channel": "InGaSb2", "host": "B", "guest": "Nb", "share": 0.4, "nitrogen": 0}, "what": "one periodic stack of amorphous B₀.₆Nb₀.₄O₁.₉ and InGaSb₂(001), with two interfaces", "formula": "Ga24In24Nb25B37O130Sb40", "method": "A stack is periodic, with two abrupt interfaces on InGaSb₂(001), and has no native oxide, interlayer, hydrogen or fixed charge. Both of the channel's faces end in Ga and In. The insulator has just enough extra anions to take the electrons of the faces' cut bonds. The channel is an unstrained, ordered cell of eight atoms, and not a random alloy. The insulator was melted and quenched between the faces by the learned potential PET-MAD, with every mass set to 25 u, under restraints that keep the channel whole, its back bonds free of anions, the anions apart and the film unpolarised. Then r²SCAN relaxed it for up to about eight steps at one k-point, with the channel's inner planes held, and lined up the two sides by the potentials at their atoms. The insulator's edges are medians over 6 cells of the glass alone, which PET-MAD quenched and r²SCAN relaxed. They are from PBE0 with 1/ε∞ of exact exchange, in one snapshot of PET-MAD's zero-point and 300 K vibrations. The channel's edges are HSE06's at r²SCAN's lattice, with the valence edge raised as spin–orbit coupling raises r²SCAN's. The code is our DFT code, but for the channel's lattice and spin–orbit shift and the glass's ε∞, which are VASP's.", "check_against_measurements": {"summary": "This method failed its check, against internal photoemission from one group on 12 channels and photoemission from seven groups on silicon. Between channels, a change in the insulator's conduction edge over the channel's valence edge was 0.68 eV off (root mean square), where 0.5 was allowed and predicting no change gives 0.70. A change of insulator was 0.69 eV off for electrons, against 0.64, and 0.87 for holes, against 0.92. Without silica, both were about twice as far off as predicting no change. Against internal photoemission, the conduction edges of insulators other than silica lay 0.5 eV too low on silicon, on average, and 0.5 eV too high on germanium. Barriers for holes were 0.7 eV too high on average, and Al₂O₃'s and HfO₂'s on silicon 0.9 to 2.3 eV too high. Nine of the alloy channels weren't compared, SiGe among them. The channel's gap, which the barrier for electrons subtracts, is unchecked, as are the density, the permittivity and the bonds.", "properties": {}}, "caveats": ["The potential feels no long-range field, and it sets where the ions near the interface end up, and so the interface's dipole. Melting eight pairs again in r²SCAN moved their mean barriers by up to 0.7 eV, and the standard errors leave that out.", "A stack has a gap if r²SCAN gives it over 0.3 eV at its one k-point. The others are averaged in, and the mean is unsound if they are the majority.", "By our own rule, a cell is partly crystallised if its cations' strongest Bragg peak is over half a perfect crystal's. Glassy ones have 0.15 to 0.4 of it, and some lie between.", "The hybrid's gaps of these glasses can miss those of real films by about 2 eV either way. Silica's is 9.9 eV against a measured 8.9 (Afanas'ev and Stesmans, 2000)."], "caution": "Some of these results are doubtful; see the notes after them.", "this_stack": {"electron_barrier_ev": 1.849, "hole_barrier_ev": 4.282, "r2scan_gap_at_one_k_point_ev": 1.018}, "mean_of_all_stacks": {"electron_barrier_ev": 1.807, "hole_barrier_ev": 4.324, "percent_with_a_gap": 90.0}, "partly_crystallised": false, "strongest_bragg_peak_of_the_cations": 0.129, "mean_atom_of_the_channel_faces": {"bonds_to_insulator_anions": 2.25, "bonds_to_insulator_cations": 0.0, "bonds_along_the_face": 0.0, "share_with_under_four_bonds": 0.0}, "largest_force_left_ev_angstrom": 0.241, "quench_ps": 13.8, "structure_from_learned_potential": {"lattice_angstrom": [[12.697, 0.0, 0.0], [0.0, 12.697, 0.0], [0.0, 0.0, 36.373]], "sites_fractional": [["Ga", 0.9629, 0.9553, 0.4338], ["In", 0.2499, 0.2715, 0.4322], ["Ga", 0.9604, 0.4933, 0.4298], ["In", 0.264, 0.724, 0.4389], ["Ga", 0.492, 1.0, 0.441], ["In", 0.8004, 0.2603, 0.4456], ["Ga", 0.5583, 0.504, 0.4273], ["In", 0.755, 0.7515, 0.423], ["Sb", 0.0998, 0.3776, 0.3908], ["Sb", 0.3875, 0.1335, 0.3958], ["Sb", 0.1207, 0.86, 0.3973], ["Sb", 0.4043, 0.619, 0.3913], ["Sb", 0.6367, 0.3447, 0.3922], ["Sb", 0.8875, 0.1181, 0.3931], ["Sb", 0.6084, 0.885, 0.3921], ["Sb", 0.8856, 0.6285, 0.3818], ["Ga", 0.9974, 0.2452, 0.3479], ["In", 0.2503, 0.9999, 0.353], ["Ga", 0.0107, 0.757, 0.3468], ["In", 0.2505, 0.5013, 0.3503], ["Ga", 0.5015, 0.2493, 0.3491], ["In", 0.7488, 0.0025, 0.349], ["Ga", 0.5008, 0.7541, 0.3478], ["In", 0.742, 0.4906, 0.3483], ["Sb", 0.1164, 0.125, 0.3055], ["Sb", 0.3836, 0.375, 0.3055], ["Sb", 0.1164, 0.625, 0.3055], ["Sb", 0.3836, 0.875, 0.3055], ["Sb", 0.6164, 0.125, 0.3055], ["Sb", 0.8836, 0.375, 0.3055], ["Sb", 0.6164, 0.625, 0.3055], ["Sb", 0.8836, 0.875, 0.3055], ["Ga", 0.0, 0.0, 0.2618], ["In", 0.25, 0.25, 0.2618], ["Ga", 0.0, 0.5, 0.2618], ["In", 0.25, 0.75, 0.2618], ["Ga", 0.5, 0.0, 0.2618], ["In", 0.75, 0.25, 0.2618], ["Ga", 0.5, 0.5, 0.2618], ["In", 0.75, 0.75, 0.2618], ["Sb", 0.1164, 0.375, 0.2182], ["Sb", 0.3836, 0.125, 0.2182], ["Sb", 0.1164, 0.875, 0.2182], ["Sb", 0.3836, 0.625, 0.2182], ["Sb", 0.6164, 0.375, 0.2182], ["Sb", 0.8836, 0.125, 0.2182], ["Sb", 0.6164, 0.875, 0.2182], ["Sb", 0.8836, 0.625, 0.2182], ["Ga", 0.0, 0.25, 0.1745], ["In", 0.25, 0.0, 0.1745], ["Ga", 0.0, 0.75, 0.1745], ["In", 0.25, 0.5, 0.1745], ["Ga", 0.5, 0.25, 0.1745], ["In", 0.75, 0.0, 0.1745], ["Ga", 0.5, 0.75, 0.1745], ["In", 0.75, 0.5, 0.1745], ["Sb", 0.1164, 0.125, 0.1309], ["Sb", 0.3836, 0.375, 0.1309], ["Sb", 0.1164, 0.625, 0.1309], ["Sb", 0.3836, 0.875, 0.1309], ["Sb", 0.6164, 0.125, 0.1309], ["Sb", 0.8836, 0.375, 0.1309], ["Sb", 0.6164, 0.625, 0.1309], ["Sb", 0.8836, 0.875, 0.1309], ["Ga", 0.991, 0.0039, 0.0869], ["In", 0.2487, 0.252, 0.0859], ["Ga", 0.9938, 0.5042, 0.0874], ["In", 0.2507, 0.749, 0.087], ["Ga", 0.5016, 0.0036, 0.0876], ["In", 0.7457, 0.2524, 0.0871], ["Ga", 0.4953, 0.5057, 0.0874], ["In", 0.7529, 0.747, 0.0847], ["Sb", 0.1115, 0.3806, 0.0451], ["Sb", 0.3936, 0.1323, 0.0429], ["Sb", 0.1083, 0.866, 0.0453], ["Sb", 0.3913, 0.6384, 0.0405], ["Sb", 0.6154, 0.3881, 0.045], ["Sb", 0.8964, 0.1487, 0.0463], ["Sb", 0.6244, 0.8931, 0.043], ["Sb", 0.9029, 0.639, 0.0424], ["Ga", 0.9898, 0.2873, 0.9902], ["In", 0.2566, 0.9911, 0.0095], ["Ga", 0.0835, 0.7387, 0.9859], ["In", 0.2215, 0.5396, 0.0043], ["Ga", 0.4927, 0.2809, 0.0003], ["In", 0.7813, 0.0174, 0.0023], ["Ga", 0.4825, 0.7985, 0.0005], ["In", 0.7505, 0.5252, 0.0059], ["O", 0.0714, 0.5912, 0.9763], ["O", 0.351, 0.8612, 0.9869], ["Nb", 0.8019, 0.0798, 0.6767], ["B", 0.8979, 0.8334, 0.9639], ["O", 0.2086, 0.2025, 0.97], ["O", 0.5804, 0.2757, 0.6283], ["O", 0.408, 0.0804, 0.8675], ["O", 0.2306, 0.4862, 0.9485], ["B", 0.4524, 0.5366, 0.4951], ["Nb", 0.2943, 0.0348, 0.5984], ["Nb", 0.6736, 0.7383, 0.9457], ["O", 0.9735, 0.0917, 0.8736], ["O", 0.8954, 0.8454, 0.8881], ["Nb", 0.9079, 0.6198, 0.593], ["Nb", 0.7962, 0.8708, 0.5045], ["O", 0.1795, 0.0176, 0.7492], ["B", 0.2326, 0.6407, 0.7977], ["O", 0.7206, 0.9516, 0.7937], ["B", 0.4584, 0.1929, 0.7783], ["B", 0.3637, 0.1005, 0.8342], ["B", 0.218, 0.8094, 0.6122], ["Nb", 0.7748, 0.3388, 0.8653], ["O", 0.1558, 0.3086, 0.5973], ["O", 0.0463, 0.9013, 0.81], ["O", 0.3165, 0.8483, 0.9239], ["O", 0.0297, 0.6276, 0.9029], ["O", 0.7357, 0.0905, 0.9527], ["Nb", 0.8368, 0.4446, 0.7765], ["B", 0.782, 0.7699, 0.6071], ["B", 0.8334, 0.3881, 0.9462], ["O", 0.8962, 0.9278, 0.9786], ["O", 0.9173, 0.3092, 0.8641], ["B", 0.0123, 0.1725, 0.7033], ["B", 0.6663, 0.0812, 0.4829], ["Nb", 0.0071, 0.2095, 0.8385], ["Nb", 0.178, 0.0034, 0.6923], ["O", 0.8664, 0.4845, 0.5733], ["O", 0.0214, 0.073, 0.5365], ["O", 0.3026, 0.3954, 0.4634], ["Nb", 0.0605, 0.4955, 0.9323], ["O", 0.3598, 0.5683, 0.4781], ["O", 0.8523, 0.9488, 0.6701], ["Nb", 0.464, 0.0188, 0.7141], ["O", 0.6215, 0.4679, 0.5873], ["O", 0.2704, 0.7199, 0.6241], ["Nb", 0.2511, 0.3351, 0.9519], ["B", 0.6456, 0.8694, 0.5771], ["O", 0.8987, 0.5343, 0.8179], ["O", 0.0677, 0.112, 0.8052], ["Nb", 0.1596, 0.9988, 0.7973], ["O", 0.9392, 0.2487, 0.4798], ["B", 0.4459, 0.5178, 0.6429], ["O", 0.6179, 0.6499, 0.7036], ["O", 0.7589, 0.3733, 0.814], ["B", 0.8796, 0.0628, 0.8597], ["B", 0.0781, 0.3827, 0.5901], ["B", 0.1096, 0.5526, 0.4829], ["O", 0.2643, 0.6929, 0.8292], ["Nb", 0.5663, 0.1281, 0.6245], ["O", 0.298, 0.7854, 0.4888], ["O", 0.3829, 0.0264, 0.5506], ["O", 0.4272, 0.7876, 0.6509], ["O", 0.799, 0.9955, 0.8711], ["O", 0.5234, 0.8912, 0.6927], ["O", 0.9219, 0.1659, 0.6823], ["O", 0.5429, 0.0898, 0.6747], ["O", 0.7144, 0.7451, 0.4796], ["Nb", 0.6679, 0.3966, 0.6292], ["O", 0.2674, 0.0581, 0.8261], ["B", 0.0889, 0.5566, 0.5513], ["O", 0.6575, 0.6533, 0.9866], ["B", 0.9501, 0.2751, 0.7583], ["O", 0.5337, 0.4966, 0.4766], ["O", 0.1177, 0.4345, 0.8867], ["O", 0.1591, 0.0252, 0.9662], ["Nb", 0.988, 0.8934, 0.6368], ["O", 0.2531, 0.8557, 0.797], ["Nb", 0.7039, 0.0642, 0.8182], ["O", 0.6812, 0.893, 0.5415], ["B", 0.2768, 0.7999, 0.8284], ["O", 0.1194, 0.2588, 0.5367], ["O", 0.4092, 0.9195, 0.7527], ["O", 0.1047, 0.1337, 0.6909], ["O", 0.3797, 0.3407, 0.9756], ["O", 0.7112, 0.8503, 0.6055], ["O", 0.0065, 0.0214, 0.4773], ["O", 0.1514, 0.8329, 0.8924], ["B", 0.4652, 0.804, 0.6857], ["B", 0.6769, 0.1894, 0.7442], ["Nb", 0.0205, 0.7672, 0.8932], ["O", 0.1428, 0.5488, 0.5183], ["Nb", 0.6669, 0.1899, 0.9276], ["O", 0.7496, 0.4765, 0.9482], ["O", 0.4554, 0.549, 0.5325], ["B", 0.5471, 0.3387, 0.7473], ["O", 0.862, 0.3542, 0.9818], ["Nb", 0.5114, 0.9768, 0.5403], ["O", 0.2155, 0.142, 0.5759], ["B", 0.7132, 0.5221, 0.9157], ["O", 0.7195, 0.1062, 0.6357], ["B", 0.7985, 0.8961, 0.8902], ["O", 0.4789, 0.297, 0.7721], ["Nb", 0.4812, 0.4437, 0.5681], ["O", 0.3345, 0.0459, 0.6973], ["O", 0.6793, 0.1688, 0.7811], ["O", 0.6294, 0.2806, 0.7316], ["O", 0.1323, 0.2707, 0.8551], ["O", 0.2713, 0.886, 0.5925], ["O", 0.5765, 0.0423, 0.8447], ["O", 0.7154, 0.8553, 0.9067], ["O", 0.1601, 0.1745, 0.4653], ["O", 0.8895, 0.7882, 0.6127], ["O", 0.2174, 0.7416, 0.9653], ["Nb", 0.0533, 0.1801, 0.4987], ["O", 0.7848, 0.5701, 0.4925], ["O", 0.7424, 0.0041, 0.4863], ["B", 0.7727, 0.6737, 0.5012], ["O", 0.9577, 0.5794, 0.6341], ["O", 0.4863, 0.1203, 0.7523], ["B", 0.0183, 0.7995, 0.8082], ["O", 0.5331, 0.4406, 0.7369], ["O", 0.4078, 0.4625, 0.613], ["O", 0.8524, 0.119, 0.8282], ["O", 0.5567, 0.1069, 0.9059], ["O", 0.0879, 0.3626, 0.9587], ["O", 0.113, 0.8202, 0.6196], ["O", 0.8277, 0.4367, 0.4491], ["O", 0.4613, 0.3206, 0.5503], ["B", 0.3785, 0.8527, 0.484], ["O", 0.0147, 0.734, 0.8387], ["O", 0.3946, 0.6057, 0.6535], ["O", 0.5832, 0.2567, 0.9611], ["O", 0.863, 0.8618, 0.4535], ["B", 0.5147, 0.0766, 0.8732], ["O", 0.8662, 0.3286, 0.7438], ["O", 0.5434, 0.801, 0.9545], ["O", 0.6918, 0.2202, 0.8704], ["O", 0.4156, 0.0911, 0.6192], ["O", 0.9254, 0.9139, 0.5247], ["O", 0.215, 0.0202, 0.642], ["O", 0.5385, 0.4812, 0.6588], ["O", 0.2564, 0.3123, 0.9005], ["O", 0.1909, 0.551, 0.4558], ["O", 0.9997, 0.7442, 0.7761], ["O", 0.7944, 0.3466, 0.6086], ["B", 0.7638, 0.523, 0.4592], ["O", 0.9866, 0.0056, 0.6113], ["O", 0.9667, 0.5213, 0.7539], ["O", 0.6839, 0.1808, 0.4739], ["O", 0.7188, 0.4668, 0.8836], ["O", 0.9961, 0.795, 0.9491], ["O", 0.8167, 0.7641, 0.962], ["O", 0.1058, 0.4765, 0.5759], ["O", 0.0266, 0.6395, 0.5589], ["O", 0.2357, 0.8553, 0.7087], ["O", 0.6942, 0.5671, 0.4347], ["Nb", 0.0085, 0.6001, 0.793], ["B", 0.9852, 0.9975, 0.5141], ["O", 0.2701, 0.6685, 0.7646], ["O", 0.0244, 0.1587, 0.9704], ["O", 0.7307, 0.456, 0.6707], ["O", 0.7589, 0.6684, 0.6002], ["O", 0.4576, 0.868, 0.5094], ["O", 0.7851, 0.3053, 0.9229], ["B", 0.363, 0.7041, 0.6422], ["O", 0.8254, 0.7272, 0.5279], ["O", 0.6732, 0.6208, 0.913], ["O", 0.4246, 0.7428, 0.7142], ["B", 0.8817, 0.3946, 0.5928], ["O", 0.4102, 0.1686, 0.8103], ["B", 0.2915, 0.8151, 0.9587], ["O", 0.971, 0.2966, 0.7946], ["B", 0.1648, 0.2356, 0.5704], ["B", 0.2856, 0.4977, 0.4665], ["Nb", 0.3213, 0.8042, 0.7441], ["O", 0.9775, 0.3493, 0.5976], ["O", 0.9238, 0.446, 0.9286], ["B", 0.2606, 0.8424, 0.8926], ["O", 0.7255, 0.1209, 0.7198], ["B", 0.1257, 0.126, 0.9683], ["O", 0.0126, 0.2114, 0.7382], ["O", 0.0574, 0.9246, 0.6836], ["Nb", 0.6331, 0.5174, 0.7069], ["O", 0.5394, 0.8816, 0.5807], ["O", 0.3867, 0.9065, 0.4508], ["B", 0.1688, 0.3429, 0.8803], ["O", 0.7385, 0.5116, 0.7495], ["O", 0.3094, 0.8501, 0.8595], ["O", 0.1518, 0.5681, 0.8018], ["O", 0.0095, 0.5534, 0.4717], ["O", 0.5602, 0.0424, 0.4873], ["O", 0.5814, 0.0847, 0.5748]]}, "structure_after_r2scan": {"lattice_angstrom": [[12.697, 0.0, 0.0], [0.0, 12.697, 0.0], [0.0, 0.0, 36.373]], "sites_fractional": [["Ga", 0.9601, 0.9532, 0.4353], ["In", 0.2424, 0.27, 0.4364], ["Ga", 0.9566, 0.4915, 0.4331], ["In", 0.2611, 0.7221, 0.4422], ["Ga", 0.4865, 0.0004, 0.4408], ["In", 0.7982, 0.2609, 0.4469], ["Ga", 0.5549, 0.501, 0.4253], ["In", 0.7428, 0.7448, 0.423], ["Sb", 0.0961, 0.3762, 0.3929], ["Sb", 0.3841, 0.1384, 0.3976], ["Sb", 0.1195, 0.8567, 0.3996], ["Sb", 0.4, 0.6202, 0.3928], ["Sb", 0.6392, 0.3433, 0.3911], ["Sb", 0.8874, 0.1173, 0.3952], ["Sb", 0.6037, 0.885, 0.3924], ["Sb", 0.8872, 0.6295, 0.3847], ["Ga", 0.9965, 0.2439, 0.3482], ["In", 0.2492, 0.9997, 0.354], ["Ga", 0.0104, 0.7564, 0.3473], ["In", 0.2481, 0.4994, 0.3511], ["Ga", 0.5008, 0.2489, 0.3485], ["In", 0.7487, 0.0026, 0.3498], ["Ga", 0.498, 0.7517, 0.3476], ["In", 0.7452, 0.4932, 0.3483], ["Sb", 0.1164, 0.125, 0.3055], ["Sb", 0.3836, 0.375, 0.3055], ["Sb", 0.1164, 0.625, 0.3055], ["Sb", 0.3836, 0.875, 0.3055], ["Sb", 0.6164, 0.125, 0.3055], ["Sb", 0.8836, 0.375, 0.3055], ["Sb", 0.6164, 0.625, 0.3055], ["Sb", 0.8836, 0.875, 0.3055], ["Ga", 0.0, 0.0, 0.2618], ["In", 0.25, 0.25, 0.2618], ["Ga", 0.0, 0.5, 0.2618], ["In", 0.25, 0.75, 0.2618], ["Ga", 0.5, 0.0, 0.2618], ["In", 0.75, 0.25, 0.2618], ["Ga", 0.5, 0.5, 0.2618], ["In", 0.75, 0.75, 0.2618], ["Sb", 0.1164, 0.375, 0.2182], ["Sb", 0.3836, 0.125, 0.2182], ["Sb", 0.1164, 0.875, 0.2182], ["Sb", 0.3836, 0.625, 0.2182], ["Sb", 0.6164, 0.375, 0.2182], ["Sb", 0.8836, 0.125, 0.2182], ["Sb", 0.6164, 0.875, 0.2182], ["Sb", 0.8836, 0.625, 0.2182], ["Ga", 0.0, 0.25, 0.1745], ["In", 0.25, 0.0, 0.1745], ["Ga", 0.0, 0.75, 0.1745], ["In", 0.25, 0.5, 0.1745], ["Ga", 0.5, 0.25, 0.1745], ["In", 0.75, 0.0, 0.1745], ["Ga", 0.5, 0.75, 0.1745], ["In", 0.75, 0.5, 0.1745], ["Sb", 0.1164, 0.125, 0.1309], ["Sb", 0.3836, 0.375, 0.1309], ["Sb", 0.1164, 0.625, 0.1309], ["Sb", 0.3836, 0.875, 0.1309], ["Sb", 0.6164, 0.125, 0.1309], ["Sb", 0.8836, 0.375, 0.1309], ["Sb", 0.6164, 0.625, 0.1309], ["Sb", 0.8836, 0.875, 0.1309], ["Ga", 0.9927, 0.0026, 0.0872], ["In", 0.2509, 0.2498, 0.0858], ["Ga", 0.9944, 0.5047, 0.0877], ["In", 0.2521, 0.7477, 0.0868], ["Ga", 0.5033, 0.0025, 0.0874], ["In", 0.7467, 0.2512, 0.0871], ["Ga", 0.4972, 0.5036, 0.0866], ["In", 0.7533, 0.7459, 0.0843], ["Sb", 0.109, 0.3768, 0.0453], ["Sb", 0.3945, 0.1285, 0.042], ["Sb", 0.1082, 0.8636, 0.0446], ["Sb", 0.3916, 0.6357, 0.0394], ["Sb", 0.6162, 0.384, 0.0433], ["Sb", 0.8953, 0.1437, 0.0457], ["Sb", 0.6244, 0.8907, 0.0419], ["Sb", 0.9033, 0.6363, 0.0412], ["Ga", 0.9882, 0.2817, 0.991], ["In", 0.2575, 0.9875, 0.0089], ["Ga", 0.0845, 0.7345, 0.9856], ["In", 0.223, 0.5323, 0.005], ["Ga", 0.4957, 0.2719, 0.9987], ["In", 0.7825, 0.0096, 0.0014], ["Ga", 0.4807, 0.7976, 0.9996], ["In", 0.753, 0.518, 0.0047], ["O", 0.0758, 0.5858, 0.9761], ["O", 0.3511, 0.8615, 0.9841], ["Nb", 0.8272, 0.0413, 0.6633], ["B", 0.8988, 0.8281, 0.9631], ["O", 0.2074, 0.1938, 0.9716], ["O", 0.5858, 0.2246, 0.6341], ["O", 0.4278, 0.0637, 0.8618], ["O", 0.2322, 0.4781, 0.9493], ["B", 0.4519, 0.5074, 0.4937], ["Nb", 0.2955, 0.0141, 0.5969], ["Nb", 0.6735, 0.7325, 0.9448], ["O", 0.9765, 0.0865, 0.8739], ["O", 0.8968, 0.8373, 0.887], ["Nb", 0.9043, 0.585, 0.6061], ["Nb", 0.7905, 0.868, 0.5043], ["O", 0.1896, 0.9971, 0.7495], ["B", 0.2182, 0.6098, 0.7964], ["O", 0.7447, 0.9159, 0.795], ["B", 0.4743, 0.1271, 0.7694], ["B", 0.3739, 0.0605, 0.8295], ["B", 0.2145, 0.7901, 0.6093], ["Nb", 0.7814, 0.3349, 0.8634], ["O", 0.159, 0.2873, 0.599], ["O", 0.0466, 0.8865, 0.8097], ["O", 0.3169, 0.8413, 0.9209], ["O", 0.0371, 0.621, 0.9027], ["O", 0.7416, 0.0888, 0.952], ["Nb", 0.8246, 0.4291, 0.7706], ["B", 0.7836, 0.7461, 0.6093], ["B", 0.837, 0.384, 0.9449], ["O", 0.9006, 0.9216, 0.9788], ["O", 0.9225, 0.2987, 0.862], ["B", 0.0175, 0.1455, 0.7025], ["B", 0.6644, 0.0835, 0.4848], ["Nb", 0.016, 0.1993, 0.8371], ["Nb", 0.1852, 0.9785, 0.6922], ["O", 0.8541, 0.4464, 0.5933], ["O", 0.0098, 0.0671, 0.5398], ["O", 0.2708, 0.3892, 0.4737], ["Nb", 0.0665, 0.4887, 0.9326], ["O", 0.3638, 0.5517, 0.4778], ["O", 0.8522, 0.9046, 0.6727], ["Nb", 0.4757, 0.9583, 0.7084], ["O", 0.6179, 0.3887, 0.579], ["O", 0.2533, 0.6934, 0.6204], ["Nb", 0.2509, 0.3254, 0.9529], ["B", 0.6506, 0.8729, 0.5809], ["O", 0.8804, 0.5251, 0.8128], ["O", 0.0853, 0.0958, 0.8077], ["Nb", 0.1659, 0.976, 0.7973], ["O", 0.9365, 0.2461, 0.4822], ["B", 0.4305, 0.464, 0.6321], ["O", 0.5802, 0.6086, 0.7009], ["O", 0.761, 0.3577, 0.8106], ["B", 0.886, 0.0533, 0.8587], ["B", 0.0733, 0.3532, 0.5948], ["B", 0.0999, 0.5453, 0.4899], ["O", 0.2531, 0.6612, 0.8275], ["Nb", 0.5732, 0.0773, 0.6196], ["O", 0.3151, 0.7704, 0.4919], ["O", 0.383, 0.0065, 0.5497], ["O", 0.4299, 0.7209, 0.6411], ["O", 0.8038, 0.9881, 0.8699], ["O", 0.5127, 0.8259, 0.6862], ["O", 0.9354, 0.1373, 0.6787], ["O", 0.55, 0.0244, 0.6689], ["O", 0.7056, 0.7457, 0.4801], ["Nb", 0.6638, 0.3453, 0.6251], ["O", 0.2746, 0.018, 0.8296], ["B", 0.0714, 0.5339, 0.5584], ["O", 0.6607, 0.6464, 0.9851], ["B", 0.9514, 0.2533, 0.7568], ["O", 0.5337, 0.4732, 0.4743], ["O", 0.1243, 0.4283, 0.8871], ["O", 0.1543, 0.018, 0.9668], ["Nb", 0.9844, 0.8723, 0.6377], ["O", 0.2489, 0.8237, 0.7948], ["Nb", 0.7249, 0.0403, 0.8106], ["O", 0.6688, 0.89, 0.5439], ["B", 0.2714, 0.7675, 0.8261], ["O", 0.1194, 0.2441, 0.5382], ["O", 0.4146, 0.8596, 0.7488], ["O", 0.1153, 0.1097, 0.693], ["O", 0.3787, 0.3341, 0.9767], ["O", 0.7157, 0.8269, 0.6049], ["O", 0.9995, 0.015, 0.4805], ["O", 0.1515, 0.8263, 0.8896], ["B", 0.4499, 0.743, 0.6772], ["B", 0.6972, 0.1475, 0.7311], ["Nb", 0.0217, 0.7588, 0.8923], ["O", 0.1267, 0.5313, 0.5259], ["Nb", 0.6721, 0.1837, 0.9253], ["O", 0.7546, 0.474, 0.9461], ["O", 0.4522, 0.5009, 0.5315], ["B", 0.5513, 0.2815, 0.7369], ["O", 0.8616, 0.3519, 0.9812], ["Nb", 0.5184, 0.978, 0.5388], ["O", 0.2134, 0.1211, 0.576], ["B", 0.7198, 0.5196, 0.9135], ["O", 0.7226, 0.0537, 0.6259], ["B", 0.8004, 0.8886, 0.8889], ["O", 0.4891, 0.2315, 0.762], ["Nb", 0.4744, 0.3787, 0.5596], ["O", 0.3447, 0.0012, 0.6969], ["O", 0.7124, 0.1272, 0.7678], ["O", 0.6383, 0.2347, 0.7208], ["O", 0.1369, 0.2673, 0.8538], ["O", 0.2774, 0.8629, 0.592], ["O", 0.5973, 0.0386, 0.8377], ["O", 0.7165, 0.8498, 0.9052], ["O", 0.1528, 0.1635, 0.4665], ["O", 0.8911, 0.7641, 0.6152], ["O", 0.2162, 0.7421, 0.9637], ["Nb", 0.047, 0.1705, 0.5], ["O", 0.7721, 0.5701, 0.4948], ["O", 0.7392, 0.0064, 0.491], ["B", 0.7583, 0.6739, 0.5033], ["O", 0.9631, 0.5715, 0.6479], ["O", 0.5192, 0.0508, 0.7476], ["B", 0.0139, 0.7857, 0.8078], ["O", 0.5253, 0.3824, 0.7275], ["O", 0.404, 0.3908, 0.6051], ["O", 0.8644, 0.1028, 0.8252], ["O", 0.5736, 0.0922, 0.9007], ["O", 0.0898, 0.356, 0.9596], ["O", 0.1095, 0.8149, 0.6152], ["O", 0.8201, 0.4378, 0.4513], ["O", 0.437, 0.268, 0.5362], ["B", 0.39, 0.8437, 0.4867], ["O", 0.0089, 0.7199, 0.8379], ["O", 0.3634, 0.5477, 0.6351], ["O", 0.5811, 0.2465, 0.9578], ["O", 0.8555, 0.8617, 0.4554], ["B", 0.5349, 0.0654, 0.8671], ["O", 0.8689, 0.3097, 0.7423], ["O", 0.5441, 0.7954, 0.954], ["O", 0.6968, 0.2203, 0.8688], ["O", 0.4143, 0.0689, 0.6178], ["O", 0.918, 0.9054, 0.5273], ["O", 0.2185, 0.9965, 0.642], ["O", 0.522, 0.4438, 0.6511], ["O", 0.2568, 0.3008, 0.9016], ["O", 0.186, 0.5595, 0.4653], ["O", 0.9912, 0.7334, 0.7752], ["O", 0.7956, 0.2824, 0.614], ["B", 0.7554, 0.5235, 0.4609], ["O", 0.9452, 0.9973, 0.6205], ["O", 0.9512, 0.5105, 0.7494], ["O", 0.682, 0.1826, 0.4758], ["O", 0.7318, 0.4659, 0.8812], ["O", 0.996, 0.7873, 0.948], ["O", 0.8159, 0.7612, 0.9614], ["O", 0.0842, 0.4536, 0.5834], ["O", 0.006, 0.6142, 0.5671], ["O", 0.2207, 0.8296, 0.7097], ["O", 0.6875, 0.5693, 0.4361], ["Nb", 0.9928, 0.5876, 0.7892], ["B", 0.9756, 0.9913, 0.5172], ["O", 0.2605, 0.6305, 0.7633], ["O", 0.0221, 0.1543, 0.9698], ["O", 0.7161, 0.4295, 0.6637], ["O", 0.759, 0.6432, 0.6087], ["O", 0.4734, 0.8584, 0.5109], ["O", 0.7889, 0.3018, 0.9215], ["B", 0.3487, 0.6539, 0.632], ["O", 0.8052, 0.7279, 0.531], ["O", 0.6746, 0.6159, 0.9114], ["O", 0.3877, 0.6931, 0.7034], ["B", 0.8785, 0.3461, 0.6034], ["O", 0.4096, 0.1035, 0.7977], ["B", 0.2914, 0.8137, 0.9563], ["O", 0.9771, 0.2754, 0.7926], ["B", 0.1653, 0.2166, 0.571], ["B", 0.2744, 0.4935, 0.4729], ["Nb", 0.3111, 0.7622, 0.7406], ["O", 0.978, 0.3075, 0.6036], ["O", 0.9295, 0.4393, 0.928], ["B", 0.2614, 0.8265, 0.8897], ["O", 0.7429, 0.0869, 0.7043], ["B", 0.1227, 0.1193, 0.9685], ["O", 0.0089, 0.1836, 0.7375], ["O", 0.0568, 0.9058, 0.6819], ["Nb", 0.6123, 0.4783, 0.6996], ["O", 0.5569, 0.9189, 0.592], ["O", 0.3874, 0.9059, 0.4555], ["B", 0.173, 0.3357, 0.8805], ["O", 0.7187, 0.4794, 0.7426], ["O", 0.3108, 0.8142, 0.857], ["O", 0.1315, 0.5441, 0.8002], ["O", 0.0017, 0.5423, 0.4772], ["O", 0.5579, 0.0438, 0.4877], ["O", 0.5746, 0.1002, 0.567]]}, "definitions": "The barrier for holes is the channel's valence edge less the insulator's, and that for electrons is the insulator's conduction edge less the channel's. By our own rule, the glass's valence edge passes over one filled level for every 20 anions, which in oxides usually puts it 0.2 to 0.7 eV under the highest, and with nitrogen can put it further. Its conduction edge passes over up to as many empty levels that are spread over fewer than ten atoms.", "notes_on_the_results": {"caveats": ["The channel has next to no gap in this calculation, and any that the real one has would lower the barrier for electrons."]}, "run_times": ["r²SCAN and HSE06 on the channel's crystal in our DFT code (8 atoms): 296 s on 16 vCPUs (Intel Xeon).", "melt, quench and vibrations of the glass with PET-MAD, 6 runs (116 atoms): 2,376 to 4,167 s each on 4 vCPUs (AMD EPYC).", "r²SCAN relaxation of the glass in our DFT code, 6 runs (116 atoms): 283 to 1,138 s each on 16 vCPUs (AMD EPYC, Intel Xeon).", "levels of the glass in our DFT code, once with HSE06 and twice with dielectric-dependent PBE0, 6 runs (116 atoms): 295 to 1,042 s each on 16 vCPUs (AMD EPYC, Intel Xeon).", "melt and quench of the insulator on the channel with PET-MAD, 10 runs (280 atoms): 1,260 to 12,471 s each on 16 vCPUs (AMD EPYC).", "r²SCAN relaxation of the stack in our DFT code, 10 runs (280 atoms): 520 to 901 s each on 16 vCPUs (AMD EPYC, Intel Xeon)."]}